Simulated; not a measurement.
{"formula": "Mg2Al2Te5", "space_group": "P-3m1", "property": "electric field gradients and quadrupole couplings", "method": {"name": "r²SCAN+rVV10", "program": "dft", "known_error": "In our tests on 74 crystals, 83 quadrupole couplings of various elements lay typically 10% from the measured ones, and within 25% four times in five, though small ones can be far off."}, "notes": ["The gradients are for atoms at rest. Vzz is the tensor's principal value of largest size. A coupling is the size of eQVzz/h, for the isotope's tabulated quadrupole moment Q (Stone, IAEA, INDC(NDS)-0833, 2021). A site's number counts its element's sites in the structure's order.", "Spin–orbit coupling is left out, which can move the gradients at and beside Te. In our tests it moved some heavy elements' by next to nothing, and Bi's in Bi₂Se₃ by over half.", "The remaining notes are on the crystal's structure and ground state.", "Without spin–orbit coupling, a narrow gap in r²SCAN+rVV10 of a compound of Sb, Te, Hg or Tl can be too wide as well as too narrow.", "With spin–orbit coupling a gap in r²SCAN+rVV10 is usually too narrow, so it needn't be nearer the real one than the gap without."], "structure": {"cell": {"a": 4.215, "c": 17.465}, "sites": [["Mg", "2d", "1/3", "2/3", 0.099], ["Al", "2d", "1/3", "2/3", 0.6697], ["Te", "1a", 0, 0, 0], ["Te", "2d", "1/3", "2/3", 0.3978], ["Te", "2d", "1/3", "2/3", 0.8139]], "relaxed_in": "r²SCAN+rVV10", "starting_structure": "a calculated one from the Alexandria database"}, "values": {"sites": {"Mg": {"Vzz_1e21_V_per_m2": 0.025, "asymmetry": 0.0, "isotope": "25Mg", "quadrupole_coupling_size_MHz": 0.121, "highest_NQR_line_MHz": 0.036}, "Al": {"Vzz_1e21_V_per_m2": -2.0, "asymmetry": 0.0, "Vzz_axis": "along c (towards a neighbouring Te)", "isotope": "27Al", "quadrupole_coupling_size_MHz": 7.09, "highest_NQR_line_MHz": 2.13}, "Te1": {"Vzz_1e21_V_per_m2": 1.36, "asymmetry": 0.0}, "Te2": {"Vzz_1e21_V_per_m2": -22.8, "asymmetry": 0.0}, "Te3": {"Vzz_1e21_V_per_m2": 34.2, "asymmetry": 0.0}}}, "ground_state": {"method": "r²SCAN+rVV10", "program": "dft", "energy_above_hull_meV_per_atom": 32, "magnetic_order": "none"}, "notes_on_the_results": {"notes": ["By Löwdin's projections, Al's p orbital along the axis of Vzz holds 0.63 electrons, and the two across it 0.58 each on average. These counts move charge from anions to cations, so they compare only between sites with like neighbours, and to about 0.03 electron. In our tests an imbalance of under 0.2 electron followed the gradient poorly."]}, "run_times": {"this_property": ["r²SCAN+rVV10 single point with electric field gradients (9 atoms, 225 k-points): 14 s on 4 vCPUs (AMD EPYC).", "r²SCAN+rVV10 single point (9 atoms, 225 k-points): 19 s on 4 vCPUs (AMD EPYC).", "Together these used 2.2 vCPU-minutes."]}}